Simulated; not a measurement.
{"formula": "Ga2S3", "space_group": "P6_1", "property": "point defect", "of": {"defect": "N on S's site", "site": ["S", "6a", 0.0014, 0.3457, 0.872]}, "method": {"name": "r²SCAN supercell at one k-point, searched from several starting structures in PBEsol, corrected for its size, and set against HSE06's band edges", "program": "VASP 6.6.1, with our DFT code for the band edges and the permittivity, and pydefect 0.10.1 for the correction", "known_error": "Twenty-four acceptors' levels were 0.26 eV from measured ones on average, and mostly too deep, and localised holes were up to 0.8 eV too deep; formation energies were 0.5 eV off for Schottky and Frenkel pairs, nearly all in halides, and a like calculation of neutral oxygen vacancies was 0.8 eV off."}, "notes": ["The remaining notes are on the crystal's structure and ground state.", "The gap in r²SCAN is typically 20 to 30% too narrow, by our tests."], "caution": "Some of these results are doubtful; see the notes after them.", "structure": {"cell": {"a": 6.477, "c": 18.14}, "sites": [["Ga", "6a", 0.0055, 0.3316, 0], ["Ga", "6a", 0.0183, 0.364, 0.6636], ["S", "6a", 0.0014, 0.3457, 0.872], ["S", "6a", 0.0149, 0.3337, 0.5363], ["S", "6a", 0.0138, 0.6744, 0.7113]], "relaxed_in": "r²SCAN", "starting_structure": "a calculated one from the Materials Cloud three-dimensional crystals database, as copied in the data set Massive Atomic Diversity"}, "values": {"host_band_gap_eV": 2.93, "stable_charges": [0, -1], "further_charges_may_be_stable": true, "transition_levels": [{"charges": "0/-1", "above_valence_band_eV": 0.63, "below_conduction_band_eV": 2.29, "kind": "hole localised at the defect"}], "formation_energy_with_fermi_level_at_valence_band_top_eV": {"0": 2.25, "-1": 2.88}, "formation_energy_with_fermi_level_in_mid_gap_eV": 1.42, "growth_for_these_energies": {"favours_the_defect": "most", "chemical_potentials_from_elements_at_0_K_eV": {"N": -1.03, "S": -0.95}, "in_equilibrium_with": ["N₂ gas at 1000 K and 1 bar", "solid GaS from the Materials Project"]}, "unpaired_electrons": {"0": 1, "-1": 0}, "capture_of_a_carrier": {"charge_before": 0, "captures": "electron", "zero_phonon_line_eV": 2.3, "relaxation_energy_eV": 0.58, "mean_phonon_energy_meV": 32, "huang_rhys_factor": 18.1, "classical_barrier_to_nonradiative_capture_eV": 1.29, "emission_peak_if_radiative_eV": 1.72, "emission_width_at_300_K_eV": 0.43}}, "ground_state": {"method": "r²SCAN", "program": "our DFT code", "energy_above_hull_meV_per_atom": 0, "magnetic_order": "none"}, "notes_on_the_results": {"notes": ["Charges from +3 to −1 were calculated, in a supercell of 90 atoms whose images lie 11.2 Å apart. There, at one mean-value k-point, away from Γ, VASP relaxed 21 defect structures with PBEsol, and then, with r²SCAN, the best at each charge that the defect held. A relaxation stops, often at its first step in the second functional, once it is predicted to gain under 4 meV more in the first or 8 meV in the second, and that gain is counted. One that runs out of steps may have up to 50 meV left. The size correction (after Kumagai and Oba) uses a static permittivity of 8.5 to 10.9 by axis. Of three sites it is on the one that is lowest at a charge of −1, by 0.12 and 1.34 eV in PBEsol. Its other charges were started only there, and on another site its levels may differ.", "Aligned by the mean electrostatic potential, HSE06's valence-band top lies 0.42 eV below r²SCAN's, and its conduction-band bottom 0.20 eV above r²SCAN's, whose gap is 2.31 eV with the supercell's settings. Unless it is said below, a deep level stays put while those edges move, so its depth changes by that edge's shift.", "At the level (0/−1) the hole is localised on a pair of S that were 3.81 Å apart. Its energy is taken from the orbital that it empties, in the distorted cell with that orbital filled, since r²SCAN would spread it out, and moves with the valence-band top from r²SCAN to HSE06. It isn't known whether the defect can turn positive, since no starting structure put a second hole into the first one's distortion.", "At a charge of −1, it has 3 Ga at 1.88 Å, where S had 3 Ga at 2.32 Å, and lies 0.5 Å off the site. At a charge of 0 the defect has the localised hole. It is shared by two S, which close from 3.81 to 3.17 Å and hold 42% and 37% of its orbital.", "At a charge of 0 the defect can capture an electron from the conduction-band bottom, which frees 2.30 eV. The atoms then move, by 4.2 amu^½ Å in mass-weighted distance, and give 0.58 eV to phonons, so the emission peaks at 1.72 eV. Of that relaxation, 0.09 eV is the correction for the cell's size, mostly for the ions' polarisation beyond it. The motion and its forces are only those within the cell. By the forces that set off that motion, the phonons' mean energy is 32 meV, and so the Huang–Rhys factor is 18. That makes the band 0.32 eV wide at half its height in the cold, and 0.43 eV at 300 K. The two states' parabolas cross 1.3 eV up, which is the classical barrier to capture without light. Any error in HSE06's gap passes into these energies. Stiff modes rule the phonons' mean energy, so the Huang–Rhys factor is a lower bound. In our tests in GaN, this method's emission peaks were 0.15 to 0.9 eV too low.", "N₂ is taken as no richer than at 1000 K and 1 bar, and all else is at 0 K. With the Fermi level less than 0.04 eV below the conduction-band bottom its energy is below zero, so it would form until it had pushed the Fermi level back.", "Only the nearest neighbours are listed, so longer bonds may be left out. HSE06 often makes so wide a gap too narrow, by a few tenths of an eV or, in the widest, by over 2 eV, so levels may lie further from one edge or both than is given, and one just inside the true gap may be missed. The edges' error also passes into the formation energies of charged states, and of those with a shallow or localised carrier."]}, "run_times": {"this_property": ["Our DFT code, r²SCAN single point (30 atoms, 32 k-points): 25 s on 4 vCPUs (AMD EPYC).", "Our DFT code, HSE06 single point with band energies (30 atoms, 32 k-points, bands at 2 k-points): 3.2 min on 32 vCPUs (AMD EPYC).", "Our DFT code, r²SCAN single point with band energies (30 atoms, 50 k-points, bands at 4 k-points): 13 s on 16 vCPUs (AMD EPYC).", "Our DFT code, r²SCAN DFPT Γ-point phonons, permittivity and Born charges with their ground state (30 atoms, 50 k-points, further k-points of its own for the field's response): 4.8 min on 16 vCPUs (AMD EPYC).", "pydefect, finite-size charge corrections, 32 runs: 2 to 4 s each on 4 vCPUs, summing to 74 s.", "Its runs, timed or not, include those on the perfect crystal, and any on an element, but not those behind its hull of competing phases."]}}